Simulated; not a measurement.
{"formula": "HgSnI2", "space_group": "R3m", "property": "orbital make-up of the electronic states", "method": {"name": "r²SCAN+rVV10, with Löwdin's projections of the states", "program": "our DFT code", "known_error": "In our tests on 61 crystals, our DFT code and VASP agreed within 0.05 eV on a centre and 1 point on a share nine times in ten, but another choice of orbitals often changes a share by 10 to 60% of itself, and typically moves a centre by 0.1 eV, or by 0.3 for an early metal's d and 0.7 for a metal's p."}, "notes": ["Our DFT code projects the states on free atoms' orbitals, made orthogonal by Löwdin's method, and our own script averages over energy, so counts and shares are approximate.", "A shell's centre is the mean energy of the middle 80% of its filled states, over all its element's atoms, and its marks are the means around their 10% and 90% points. Its count includes its share of the bonds, so a formally empty shell has one too.", "Energies are from the valence-band top, and states are counted down to −17 eV. A shell may have gaps between its marks, so its centre is a mean and needn't be a level. Weight in a distant band can pull a mark far out, and the centre too.", "The shares of the highest filled and the lowest empty state are means over any states that are degenerate with them. Those within 0.3 eV can differ, since a flatter band nearby can outweigh that state.", "The rest of the states lies in shells that aren't named, such as most elements' outer s, or in no orbital, as between the atoms. Most metals' empty p shells aren't projected on, so their neighbours' counts and shares take in part of that weight.", "These states are calculated without spin–orbit coupling, which would split Hg 5d, I 5p and Sn 5p.", "The remaining notes are on the crystal's structure and ground state.", "The gap of a halide in r²SCAN+rVV10 is typically 25 to 35% too narrow, by our tests.", "With spin–orbit coupling a gap in r²SCAN+rVV10 is usually too narrow, so it needn't be nearer the real one than the gap without."], "caution": "The crystal's structure or ground state is in some doubt; see the notes after the results.", "structure": {"cell": {"a": 4.398, "c": 28.74}, "sites": [["Hg", "3a", 0, 0, 0], ["Sn", "3a", 0, 0, 0.1669], ["I", "3a", 0, 0, 0.5666], ["I", "3a", 0, 0, 0.7672]], "relaxed_in": "r²SCAN+rVV10", "starting_structure": "a calculated one from the Alexandria database"}, "values": {"filled_shells": {"Hg 5d": {"electrons_per_atom": 10.0, "centre_eV": -4.99, "lower_mark_eV": -5.1, "upper_mark_eV": -4.9}, "Sn 5s": {"electrons_per_atom": 2.0, "centre_eV": -5.95, "lower_mark_eV": -8.2, "upper_mark_eV": -0.8}, "Sn 5p": {"electrons_per_atom": 1.7, "centre_eV": null, "lower_mark_eV": null, "upper_mark_eV": -2.2}, "I 5p": {"electrons_per_atom": 5.2, "centre_eV": -2.74, "lower_mark_eV": -4.8, "upper_mark_eV": -1.1}}, "shares_within_0.3_eV_of_the_valence_band_top_percent": {"I 5p": 56, "Sn 5s": 20, "Sn 5p": 3, "the rest": 21}, "shares_within_0.3_eV_of_the_conduction_band_bottom_percent": {"Sn 5p": 72, "I 5p": 10, "the rest": 18}, "shares_of_the_highest_filled_state_percent": {"I 5p": 55, "Sn 5s": 19, "the rest": 26}, "shares_of_the_lowest_empty_state_percent": {"Sn 5p": 78, "I 5p": 5, "the rest": 17}}, "ground_state": {"method": "r²SCAN+rVV10", "program": "our DFT code", "energy_above_hull_meV_per_atom": 94, "magnetic_order": "none"}, "notes_on_the_results": {"notes": ["Part of Sn 5p lies far down, among the s bands, which pull its lower mark down to −12.0 eV, and can pull its centre too, which comes out at −4.27 eV, so neither is given as a value.", "The remaining notes are on the crystal's structure and ground state.", "The crystal's strongest bonds, judged by their lengths, formed layers before its relaxation, and now form a three-dimensional network."]}, "run_times": {"this_property": ["Our DFT code, r²SCAN+rVV10 single point with density of states (4 atoms, 7×7×7 k-mesh, 15×15×15 k-mesh for the density of states): 36 s on 16 vCPUs (Intel Xeon)."]}}